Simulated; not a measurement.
{"formula": "ScPSe2S2", "space_group": "P-1", "property": "orbital make-up of the electronic states", "method": {"name": "r²SCAN+rVV10, with Löwdin's projections of the states", "program": "our DFT code", "known_error": "In our tests on 61 crystals, our DFT code and VASP agreed within 0.05 eV on a centre and 1 point on a share nine times in ten, but another choice of orbitals often changes a share by 10 to 60% of itself, and typically moves a centre by 0.1 eV, or by 0.3 for an early metal's d and 0.7 for a metal's p."}, "notes": ["Our DFT code projects the states on free atoms' orbitals, made orthogonal by Löwdin's method, and our own script averages over energy, so counts and shares are approximate.", "A shell's centre is the mean energy of the middle 80% of its filled states, over all its element's atoms, and its marks are the means around their 10% and 90% points. Its count includes its share of the bonds, so a formally empty shell has one too.", "Energies are from the valence-band top, and states are counted down to −17 eV. A shell may have gaps between its marks, so its centre is a mean and needn't be a level. Weight in a distant band can pull a mark far out, and the centre too.", "The shares of the highest filled and the lowest empty state are means over any states that are degenerate with them. Those within 0.3 eV can differ, since a flatter band nearby can outweigh that state.", "The rest of the states lies in shells that aren't named, such as most elements' outer s, or in no orbital, as between the atoms. Most metals' empty p shells aren't projected on, so their neighbours' counts and shares take in part of that weight.", "The d shell of Sc is wide enough to take in part of the neighbours' states, so its weight in the filled states can be too high.", "These states are calculated without spin–orbit coupling, which would split Se 4p.", "The remaining notes are on the crystal's structure and ground state.", "The gap in r²SCAN+rVV10 is typically 20 to 30% too narrow, by our tests."], "structure": {"cell": {"a": 6.315, "b": 6.534, "c": 6.83, "alpha": 87.11, "beta": 87.93, "gamma": 82.98}, "sites": [["Sc", "2i", 0.199, 0.203, 0.0612], ["P", "2i", 0.3037, 0.7568, 0.8074], ["Se", "2i", 0.3979, 0.7787, 0.1143], ["Se", "2i", 0.412, 0.2663, 0.3808], ["S", "2i", 0.0861, 0.0143, 0.7511], ["S", "2i", 0.1104, 0.5284, 0.7819]], "relaxed_in": "r²SCAN+rVV10", "starting_structure": "a calculated one from the Open Quantum Materials Database"}, "values": {"filled_shells": {"Sc 3d": {"electrons_per_atom": 1.6, "centre_eV": -2.59, "lower_mark_eV": null, "upper_mark_eV": -0.9}, "P 3p": {"electrons_per_atom": 2.9, "centre_eV": null, "lower_mark_eV": null, "upper_mark_eV": -4.1}, "Se 4p": {"electrons_per_atom": 4.4, "centre_eV": -2.33, "lower_mark_eV": -5.8, "upper_mark_eV": -0.6}, "S 3p": {"electrons_per_atom": 4.6, "centre_eV": -3.05, "lower_mark_eV": -6.2, "upper_mark_eV": -1.1}}, "shares_within_0.3_eV_of_the_valence_band_top_percent": {"Se 4p": 77, "S 3p": 12, "Sc 3d": 6, "P 3p": 1, "the rest": 3}, "shares_within_0.3_eV_of_the_conduction_band_bottom_percent": {"Sc 3d": 53, "Se 4p": 14, "S 3p": 11, "P 3p": 1, "the rest": 22}, "shares_of_the_highest_filled_state_percent": {"Se 4p": 74, "S 3p": 13, "Sc 3d": 8, "P 3p": 1, "the rest": 3}, "shares_of_the_lowest_empty_state_percent": {"Sc 3d": 50, "Se 4p": 15, "S 3p": 10, "the rest": 25}}, "ground_state": {"method": "r²SCAN+rVV10", "program": "our DFT code", "energy_above_hull_meV_per_atom": 6, "magnetic_order": "none"}, "notes_on_the_results": {"notes": ["Part of P 3p lies far down, among the s bands, which pull its lower mark down to −13.3 eV, and can pull its centre too, which comes out at −7.52 eV, so neither is given as a value.", "Part of Sc 3d lies far down, among the s bands, which pull its lower mark down to −9.2 eV, so that isn't given as a value."]}, "run_times": {"this_property": ["Our DFT code, r²SCAN+rVV10 single point with density of states (12 atoms, 4×4×4 k-mesh, 648-point k-mesh for the density of states): 33 s on 16 vCPUs (AMD EPYC)."]}}